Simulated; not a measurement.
{"subject": "A step of wet etching: the Si–O bond of Si(OSiH₃)(CH₃)₂–OSiH₃, attacked in water by H₂PO₄⁻, with 3 further water molecules", "context": "The cluster is a free molecule that stands for one site of a low-k organosilicate, with no lattice to hold it. The etchant is met in hot phosphoric acid. Clusters and etchants are crossed systematically, so this needn't be a workable etch, and one step's rate isn't a film's etch rate.", "cluster_smiles": "C[Si:1](C)(O[SiH3])[O:2][SiH3]", "etchant_smiles": "[O-:3]P(O)(O)=O", "numbered_atoms": "1 is the centre, 2 leaves it, and 3 or an atom like it attacks. Protons on N, O, S and halogens are free to move, so the names are of the starting forms.", "total_charge": -1, "method": {"search": "A learned potential (OrbMol-v2), with a correction for the solvent that we fitted to DFT, searched at random for the complexes, intermediates and saddles, with protons passing directly or by way of the other molecules. It kept only paths on which the named etchant breaks the named bond, though a water may bind the centre too, and which leave the cluster's other bonds whole. So an attack by another of the molecules, on another bond or on a capping group may be faster. Most of that search ran on a quicker network that we taught to copy the potential, which then refined the lowest. All structures are closed shells, so no path by way of radicals, or of the solid's own electrons and holes, was searched.", "structures_and_vibrations": "B3LYP-D4 in PySCF, in a C-PCM continuum of water with SMD's radii (but at least 2 Å for metals), then converged the lowest candidates, followed each saddle downhill to both its ends by relaxations in short steps, and gave the vibrations, by differences of its forces. Its basis is def2-SVP on H to F, and def2-TZVP on heavier atoms without the main groups' f functions, with diffuse functions on N, chalcogens and halogens. Every structure, vibration and energy here is from DFT or beyond. ", "energies": "Final energies are single points by PySCF, in the def2-TZVPD basis with density fitting, in SMD's continuum of water at 25 °C, with SMD18's radii for Br and I and at least 2 Å for each metal. Elements past Kr have def2's scalar-relativistic core potentials, and there is no other relativity, no spin–orbit coupling and no counterpoise correction. The second continuum is C-PCM, with 1.2 times the van der Waals radii (1.32 Å for H, and at least 2.4 Å for metals) and no surface tensions. The values in a vacuum are on the same structures. There most ions with two or more negative charges don't bind their last electrons, which only the basis holds in. CCSD(T) is a composite estimate of its basis limit in a vacuum, with ωB97M-V's solvation energy added: Hartree–Fock in quadruple zeta, MP2's correlation extrapolated from triple and quadruple zeta (both by PySCF), and Psi4's DLPNO-CCSD(T) less its local MP2 in triple zeta, with its normal cut-offs, but for a tight one on pairs and looser ones on triples. The bases are jun-cc-pV(n+d)Z for H, B to F and Al to Cl, cc-pwCVnZ for the d block, and aug-cc-pwCVnZ less its highest diffuse shell for the heavier p block, with core potentials from Cu on. The d block's outer cores and the heavier p block's d shells are correlated, and other cores are frozen. On 14 small reactions of ours, the local approximation was 0.014 eV (0.6% of their mean size) from canonical CCSD(T) on average, and at most 0.04 eV (3%), and bound every complex a little too weakly.", "charges_and_bond_orders": "Charges, Wiberg's bond orders (both in intrinsic atomic orbitals) and frontier levels are ωB97M-V's in SMD. Atoms are numbered by their lines in that point's own structure, and angles are in degrees.", "free_energies": "A free energy adds to each method's energy the zero-point and thermal terms of a rigid rotor and harmonic oscillator, with Grimme's free-rotor entropy for soft modes, at 1 mol/L. Each state is the lowest arrangement that was found for it, with no symmetry number or entropy of conformers, so values are for one bond. Changes of conformer and of hydrogen bonds, the moves of protons away from an intermediate's centre or within the reactants' and products' complexes, and a metal's uptake of water are all taken to be fast.", "barriers_and_rates": "The barrier is the largest rise in free energy along the path, from the separate reactants, their complex, or any intermediate that is reached before that rise's top. B3LYP-D4, with estimated thermal terms, judges which minima off the path are so reached. But where such a minimum seemed deep enough to raise the barrier, and its way in lay within about 30 kJ/mol of that top, ωB97M-V at 25 °C settles it for all methods. Every method's barrier is along the path that is lowest by ωB97M-V, which needn't be its own lowest. Rates are Eyring's, with no tunnelling or recrossing. The continuum is that of pure water at 25 °C at every temperature, which is a rough stand-in for a hot or concentrated bath, and its own entropy is counted in the energy. Bringing molecules together costs a gas's entropy here, so a barrier from the separate reactants probably grows too fast with temperature, by roughly 15 kJ/mol in 100 K, and these rates give no reliable activation energy."}, "known_errors": "These calculations missed their check against measurements, in every method. On 31 measured rates of molecules in water, ωB97M-V's barriers are 13 kJ/mol (17%) off on average, which is over a hundredfold in rate. It orders 49 of 53 clearly different pairs of molecules' rates rightly, but its differences are about as far off as the measured ones are large. Against 19 etch rates of Si, Ge and their compounds, each taken as one site's barrier, it's 27 kJ/mol (30%) off, and orders only 16 of 21 clear pairs rightly, so it doesn't predict selectivities. Its 22 activation energies are 30 kJ/mol (51%) too low on average. No molecule tested an oxidation, fluoride's attack on Si, or any bond of Si or Ge but Si–O, and nothing tested HfO₂, ZrO₂, a low-k film or any III–V compound but AlN. For Si–O bonds, ωB97M-V's barriers are 13 kJ/mol (19%) too high on average for four methylsiloxanes with H₃O⁺ and OH⁻, but 30 (30%) too low against six etch rates of silica. In our own tests, three new searches in place of the one, with an earlier and less thorough way of following them up, moved 102 barriers by 4 kJ/mol (6%) on average, 13 of them by over 10, and by at most 26. Converging and vibrating the structures again in a triple-zeta basis on every atom moved 21 smaller cases' barriers by 1.2 kJ/mol (1.4%) on average, and by at most 4. The forces leave out the grid's response. Adding it, on a finer grid, moved 34 structures' free energies by 0.3 kJ/mol on average (0.4% of a typical barrier), and by at most 3.", "separate_reactants": {"about": "The zero of every level is the cluster alone at 1 mol/L, and the etchant together with its waters at 1 mol/L, each in the continuum.", "cluster": {"centre": "Si2", "centre's_charge": 1.73, "centre's_neighbours": [{"atoms": "Si2–O6", "group": "O(Si), which leaves", "length_ang": 1.654, "bond_order": 0.71, "charge": -1.01, "hydrogen_bonds_accepted": 0}, {"atoms": "Si2–C1", "group": "CH₃", "length_ang": 1.85, "bond_order": 0.82, "charge": -0.93, "angle_from_the_leaving_atom": 108}, {"atoms": "Si2–C3", "group": "CH₃", "length_ang": 1.85, "bond_order": 0.82, "charge": -0.93, "angle_from_the_leaving_atom": 110}, {"atoms": "Si2–O4", "group": "O(Si)", "length_ang": 1.654, "bond_order": 0.71, "charge": -1.01, "hydrogen_bonds_accepted": 0, "angle_from_the_leaving_atom": 107}], "highest_filled_eV": -10.277, "lowest_empty_eV": 0.916}, "etchant_with_its_waters": {"molecules": "H₂PO₄⁻ + 3 H₂O", "highest_filled_eV": -10.132}}, "mechanism": "associative: the centre takes a new group, and the bond breaks afterwards", "lowest_path_found": [{"point": "the reactants' complex", "molecules": "Si₃C₂H₁₂O₂ + H₂PO₄⁻ + 3 H₂O", "free_energy_at_25_C_kJ_per_mol": {"ωB97M-V": 25.9, "PBE0-D3(BJ)": 23.8, "r²SCAN-D4": 24.5, "LC-ωPBE-D3(BJ)": 22.2, "ωB97M-V in C-PCM": 32.3}, "energy_without_thermal_terms_by_ωB97M-V_kJ_per_mol": -34.2, "centre": "Si2", "centre's_charge": 1.71, "centre's_neighbours": [{"atoms": "Si2–O6", "group": "O(Si), which leaves", "length_ang": 1.657, "bond_order": 0.72, "charge": -0.99, "hydrogen_bonds_accepted": 1}, {"atoms": "Si2–C1", "group": "CH₃", "length_ang": 1.846, "bond_order": 0.83, "charge": -0.92, "angle_from_the_leaving_atom": 109}, {"atoms": "Si2–C3", "group": "CH₃", "length_ang": 1.848, "bond_order": 0.83, "charge": -0.93, "angle_from_the_leaving_atom": 110}, {"atoms": "Si2–O4", "group": "O(Si)", "length_ang": 1.668, "bond_order": 0.68, "charge": -0.99, "hydrogen_bonds_accepted": 1, "angle_from_the_leaving_atom": 104}]}, {"point": "held point 1", "what": "No clearly lower saddle was found for this part, in which Si2–O12 forms. So B3LYP-D4 held that bond at a series of lengths, and relaxed each structure from its neighbour, starting from an arrangement that the learned potential had searched for. This is that scan's highest point.", "scan's_lengths_ang": [1.98, 2.06, 2.22, 2.38, 2.54], "scan's_B3LYP-D4_energies_above_a_minimum_with_the_bond_whole_kJ_per_mol": [0.1, -1.8, -5.7, -10.5, -16.1], "free_energy_at_25_C_kJ_per_mol": {"ωB97M-V": 66.6, "PBE0-D3(BJ)": 70.0, "r²SCAN-D4": 66.8, "LC-ωPBE-D3(BJ)": 68.1, "ωB97M-V in C-PCM": 59.3}, "energy_without_thermal_terms_by_ωB97M-V_kJ_per_mol": 4.2, "note": "By ωB97M-V, with the thermal terms, it lies under a neighbouring minimum, and so is no barrier from that side.", "centre": "Si2", "centre's_charge": 1.65, "centre's_neighbours": [{"atoms": "Si2–O6", "group": "O(Si), which leaves", "length_ang": 1.716, "bond_order": 0.64, "charge": -0.97, "hydrogen_bonds_accepted": 1}, {"atoms": "Si2–C1", "group": "CH₃", "length_ang": 1.875, "bond_order": 0.81, "charge": -0.89, "angle_from_the_leaving_atom": 118}, {"atoms": "Si2–C3", "group": "CH₃", "length_ang": 1.874, "bond_order": 0.81, "charge": -0.89, "angle_from_the_leaving_atom": 119}, {"atoms": "Si2–O4", "group": "O(Si)", "length_ang": 1.778, "bond_order": 0.52, "charge": -1.02, "hydrogen_bonds_accepted": 0, "angle_from_the_leaving_atom": 88}, {"atoms": "Si2–O12", "group": "O(P)", "length_ang": 1.983, "bond_order": 0.35, "charge": -0.98, "hydrogen_bonds_accepted": 1, "angle_from_the_leaving_atom": 85}]}, {"point": "intermediate 1", "what": "an adduct", "molecules": "Si₃C₂H₁₄PO₆⁻ + 3 H₂O", "free_energy_at_25_C_kJ_per_mol": {"ωB97M-V": 76.8, "PBE0-D3(BJ)": 80.8, "r²SCAN-D4": 79.6, "LC-ωPBE-D3(BJ)": 76.4, "ωB97M-V in C-PCM": 77.6}, "energy_without_thermal_terms_by_ωB97M-V_kJ_per_mol": 8.2, "centre": "Si2", "centre's_charge": 1.63, "centre's_neighbours": [{"atoms": "Si2–O6", "group": "O(Si), which leaves", "length_ang": 1.813, "bond_order": 0.49, "charge": -1.01, "hydrogen_bonds_accepted": 1}, {"atoms": "Si2–C1", "group": "CH₃", "length_ang": 1.872, "bond_order": 0.82, "charge": -0.88, "angle_from_the_leaving_atom": 94}, {"atoms": "Si2–C3", "group": "CH₃", "length_ang": 1.872, "bond_order": 0.82, "charge": -0.89, "angle_from_the_leaving_atom": 95}, {"atoms": "Si2–O4", "group": "O(Si)", "length_ang": 1.723, "bond_order": 0.64, "charge": -0.97, "hydrogen_bonds_accepted": 2, "angle_from_the_leaving_atom": 87}, {"atoms": "Si2–O12", "group": "O(P)", "length_ang": 1.973, "bond_order": 0.38, "charge": -1.0, "hydrogen_bonds_accepted": 0, "angle_from_the_leaving_atom": 173}]}, {"point": "saddle 1", "what": "Between the two ends of its descents, Si2–O6 breaks and H28 moves from O10 to O6.", "unstable_mode_per_cm": "115i", "that_mode_mostly_changes": ["O6–H28", "Si2–O6"], "free_energy_at_25_C_kJ_per_mol": {"ωB97M-V": 86.7, "PBE0-D3(BJ)": 83.7, "r²SCAN-D4": 79.8, "LC-ωPBE-D3(BJ)": 85.1, "ωB97M-V in C-PCM": 77.9}, "energy_without_thermal_terms_by_ωB97M-V_kJ_per_mol": 26.0, "centre": "Si2", "centre's_charge": 1.65, "centre's_neighbours": [{"atoms": "Si2–O6", "group": "O(Si), which leaves", "length_ang": 2.064, "bond_order": 0.33, "charge": -1.0, "hydrogen_bonds_accepted": 1}, {"atoms": "Si2–C1", "group": "CH₃", "length_ang": 1.875, "bond_order": 0.81, "charge": -0.89, "angle_from_the_leaving_atom": 87}, {"atoms": "Si2–C3", "group": "CH₃", "length_ang": 1.875, "bond_order": 0.82, "charge": -0.88, "angle_from_the_leaving_atom": 85}, {"atoms": "Si2–O4", "group": "O(Si)", "length_ang": 1.775, "bond_order": 0.54, "charge": -1.01, "hydrogen_bonds_accepted": 1, "angle_from_the_leaving_atom": 174}, {"atoms": "Si2–O8", "group": "O(P)", "length_ang": 1.711, "bond_order": 0.63, "charge": -0.96, "hydrogen_bonds_accepted": 0, "angle_from_the_leaving_atom": 85}], "other_changing_bonds": [{"atoms": "O6–H28", "length_ang": 1.406, "bond_order": 0.25}, {"atoms": "O10–H28", "length_ang": 1.071, "bond_order": 0.58}]}, {"point": "the products' complex", "molecules": "Si₂C₂H₁₀PO₅⁻ + SiH₄O + 3 H₂O", "free_energy_at_25_C_kJ_per_mol": {"ωB97M-V": 18.4, "PBE0-D3(BJ)": 16.3, "r²SCAN-D4": 15.1, "LC-ωPBE-D3(BJ)": 15.0, "ωB97M-V in C-PCM": 22.1}, "energy_without_thermal_terms_by_ωB97M-V_kJ_per_mol": -43.6, "centre": "Si2", "centre's_charge": 1.71, "centre's_neighbours": [{"atoms": "Si2–O6", "group": "OH(Si), which leaves", "length_ang": 3.782, "bond_order": 0, "charge": -0.91, "hydrogen_bonds_accepted": 1}, {"atoms": "Si2–C1", "group": "CH₃", "length_ang": 1.845, "bond_order": 0.83, "charge": -0.91}, {"atoms": "Si2–C3", "group": "CH₃", "length_ang": 1.85, "bond_order": 0.82, "charge": -0.93}, {"atoms": "Si2–O4", "group": "O(Si)", "length_ang": 1.647, "bond_order": 0.72, "charge": -1.0, "hydrogen_bonds_accepted": 0}, {"atoms": "Si2–O8", "group": "O(P)", "length_ang": 1.669, "bond_order": 0.68, "charge": -0.98, "hydrogen_bonds_accepted": 0}]}], "barrier": {"at_25_C_kJ_per_mol": {"ωB97M-V": 86.7, "PBE0-D3(BJ)": 83.7, "r²SCAN-D4": 79.8, "LC-ωPBE-D3(BJ)": 85.1, "ωB97M-V in C-PCM": 77.9}, "range_over_the_methods_kJ_per_mol": 8.8, "that_range_as_percent_of_ωB97M-V's_barrier": 10, "by_ωB97M-V_it_runs": "from the separate reactants to saddle 1", "its_parts_by_ωB97M-V_kJ_per_mol": {"energy_in_a_vacuum": -112.1, "the_continuum": 138.0, "zero_point_energy": 2.4, "thermal_enthalpy": -1.9, "minus_T_times_entropy": 60.3}, "the_same_rise_by_the_structures'_B3LYP-D4_kJ_per_mol": 92.6}, "rates": [{"celsius": 25, "barrier_by_ωB97M-V_kJ_per_mol": 86.7, "log10_of_the_rate_per_second_with_1_mol_per_L_of_etchant": {"ωB97M-V": -2.4, "PBE0-D3(BJ)": -1.9, "r²SCAN-D4": -1.2, "LC-ωPBE-D3(BJ)": -2.1, "ωB97M-V in C-PCM": -0.9}, "log10_of_the_dilute_rate_constant_from_the_separate_reactants_by_ωB97M-V_L_per_mol_s": -2.4}, {"celsius": 80, "barrier_by_ωB97M-V_kJ_per_mol": 98.0, "log10_of_the_rate_per_second_with_1_mol_per_L_of_etchant": {"ωB97M-V": -1.6, "PBE0-D3(BJ)": -1.2, "r²SCAN-D4": -0.6, "LC-ωPBE-D3(BJ)": -1.4, "ωB97M-V in C-PCM": -0.3}}, {"celsius": 160, "barrier_by_ωB97M-V_kJ_per_mol": 114.5, "log10_of_the_rate_per_second_with_1_mol_per_L_of_etchant": {"ωB97M-V": -0.8, "PBE0-D3(BJ)": -0.5, "r²SCAN-D4": 0.0, "LC-ωPBE-D3(BJ)": -0.7, "ωB97M-V in C-PCM": 0.2}}], "net_reaction": {"about": "That bond's reaction with the neutral reagent, between separate molecules in the continuum with no explicit water, each at 1 mol/L but for water, which is pure. Against eight measured equilibria, ωB97M-V's net reactions are 28 kJ/mol (109%) too favourable for the four in which HF replaces a borate's OH, and 6 (47%) off on average for the rest.", "smiles": "C[Si](C)(O[SiH3])O[SiH3] + O=P(O)(O)O >> C[Si](C)(O[SiH3])OP(=O)(O)O + O[SiH3]", "free_energy_at_25_C_kJ_per_mol": {"ωB97M-V": 5.0, "PBE0-D3(BJ)": 5.4, "r²SCAN-D4": 7.0, "LC-ωPBE-D3(BJ)": 3.5, "CCSD(T)": 6.4, "ωB97M-V in C-PCM": 9.3}, "energy_without_thermal_terms_by_ωB97M-V_kJ_per_mol": -4.1}, "other_saddles_or_held_points": {"about": "These are the structures' own B3LYP-D4 energies, with no thermal terms, above the reactants' complex. None is on the paths above.", "list": [{"between": ["the reactants' complex", "the products' complex"], "is_a_saddle": true, "energy_kJ_per_mol": 102.4, "changing_bonds_ang": ["Si–O 1.87", "Si–O 1.89", "O–H 1.50", "O–H 1.04", "O–H 1.25", "O–H 1.53", "O–H 1.03", "O–H 1.18"]}, {"between": ["the reactants' complex", "a side reaction's product"], "is_a_saddle": true, "energy_kJ_per_mol": 119.7, "changing_bonds_ang": ["Si–O 1.96", "O–H 1.17", "Si–O 2.39", "O–H 1.25", "O–H 1.59"]}, {"between": ["intermediate 1", "a side reaction's product"], "is_a_saddle": true, "energy_kJ_per_mol": 121.8, "changing_bonds_ang": ["Si–O 1.98", "O–H 1.18", "Si–O 2.34", "O–H 1.24"]}]}, "starts_in_the_search": 30018, "series": ["Si–OSiH₃, with OSiH₃ or CH₃ on the centre, in which what changes is the number of CH₃ groups on the centre", "Si(OSiH₃)(CH₃)₂–OSiH₃ with each etchant"], "structures_ang": {"the separate cluster": ["C -1.572 1.628 0.412", "Si -0.654 0.031 0.231", "C -1.641 -1.465 0.690", "O -0.152 -0.156 -1.334", "Si 0.835 0.438 -2.504", "O 0.704 0.120 1.170", "Si 2.152 -0.590 1.481", "H -1.893 1.777 1.455", "H -0.937 2.481 0.121", "H -2.470 1.632 -0.228", "H -1.970 -1.404 1.740", "H -1.042 -2.383 0.568", "H -2.537 -1.551 0.054", "H 1.869 1.322 -1.912", "H 0.035 1.211 -3.486", "H 1.493 -0.697 -3.194", "H 2.874 -0.858 0.212", "H 1.954 -1.871 2.204", "H 2.950 0.334 2.321"], "the reactants' complex": ["C 0.810 0.768 -2.632", "Si 1.031 1.347 -0.893", "C 2.448 2.508 -0.646", "O 1.229 0.028 0.109", "Si 2.158 -1.347 0.166", "O -0.380 2.045 -0.375", "Si -0.910 3.165 0.726", "O -1.108 -2.192 1.143", "P -1.633 -1.146 2.104", "O -0.523 0.015 2.227", "O -2.000 -1.572 3.487", "O -2.913 -0.429 1.470", "O -1.444 -2.109 -1.510", "O -2.590 0.323 -1.049", "O 0.317 -4.368 1.880", "H -0.052 0.088 -2.715", "H 1.710 0.229 -2.971", "H 0.648 1.623 -3.308", "H 2.535 2.811 0.410", "H 2.322 3.414 -1.260", "H 3.393 2.022 -0.941", "H 1.602 -2.374 -0.744", "H 2.163 -1.830 1.561", "H 3.538 -1.012 -0.262", "H 0.005 3.212 1.890", "H -0.951 4.498 0.079", "H -2.270 2.774 1.152", "H 0.082 0.057 1.449", "H -2.806 -0.133 0.514", "H -1.267 -2.170 -0.532", "H -0.570 -2.084 -1.926", "H -2.157 -0.508 -1.370", "H -1.859 0.964 -0.954", "H -0.216 -3.568 1.637", "H -0.342 -5.048 2.082"], "held point 1": ["C 1.348 -0.235 -1.144", "Si -0.491 0.133 -1.146", "C -1.167 1.882 -1.171", "O -0.711 -0.160 -2.885", "Si -0.026 0.071 -4.333", "O -1.563 -1.176 -0.864", "Si -2.273 -2.109 -2.042", "O -1.618 -1.736 1.654", "P -0.544 -0.630 2.019", "O 0.807 -1.463 2.108", "O -0.867 0.025 3.324", "O -0.465 0.332 0.827", "O 2.712 0.161 2.918", "O 1.091 0.533 5.135", "O 1.561 2.195 1.410", "H 1.499 -1.290 -1.428", "H 1.850 0.375 -1.914", "H 1.851 -0.061 -0.186", "H -1.112 2.325 -2.176", "H -0.643 2.538 -0.461", "H -2.228 1.858 -0.869", "H 0.417 1.482 -4.521", "H -1.011 -0.249 -5.402", "H 1.166 -0.799 -4.538", "H -3.216 -1.360 -2.901", "H -1.304 -2.872 -2.860", "H -3.069 -3.099 -1.266", "H 1.597 -0.898 2.395", "H -1.750 -1.695 0.658", "H 2.304 0.314 3.803", "H 2.429 0.948 2.393", "H 1.105 -0.188 5.782", "H 0.336 0.320 4.527", "H 0.787 1.635 1.177", "H 1.201 2.894 1.977"], "intermediate 1": ["C 1.776 0.334 -0.638", "Si 0.038 0.925 -0.274", "C -0.496 2.678 -0.655", "O -1.078 -0.041 0.616", "Si -2.581 -0.518 0.075", "O -0.663 0.199 -1.780", "Si -1.061 0.699 -3.280", "O -0.568 0.227 3.196", "P 0.669 1.221 2.975", "O 1.957 0.394 3.399", "O 0.577 2.396 3.886", "O 0.712 1.519 1.483", "O 0.286 -2.636 0.945", "O 2.555 -1.867 2.206", "O 0.247 -2.438 -1.823", "H 2.522 1.042 -0.250", "H 1.953 -0.632 -0.141", "H 1.937 0.192 -1.717", "H -0.149 2.975 -1.660", "H -0.117 3.412 0.067", "H -1.597 2.739 -0.666", "H -3.289 0.577 -0.622", "H -3.330 -0.856 1.312", "H -2.528 -1.727 -0.775", "H -2.245 1.599 -3.272", "H 0.060 1.427 -3.937", "H -1.388 -0.494 -4.103", "H 2.146 -0.458 2.890", "H -0.937 0.002 2.300", "H -0.187 -1.795 1.076", "H 0.346 -2.695 -0.038", "H 3.240 -1.702 1.541", "H 1.769 -2.195 1.692", "H -0.465 -2.987 -2.185", "H -0.110 -1.518 -1.844"], "saddle 1": ["C 1.721 0.017 1.100", "Si 0.114 -0.753 0.516", "C -0.546 -2.422 1.058", "O 0.703 -1.259 -1.080", "Si 1.618 -2.506 -1.601", "O -0.723 -0.051 2.267", "Si -0.219 -0.120 3.812", "O -1.000 0.284 -0.266", "P -1.831 1.573 0.026", "O -2.527 1.359 1.408", "O -0.798 2.738 0.268", "O -2.798 1.853 -1.071", "O -1.962 1.292 -3.603", "O 0.675 0.761 -2.948", "O 1.166 2.868 -1.385", "H 2.518 -0.057 0.347", "H 1.569 1.080 1.345", "H 2.077 -0.479 2.019", "H -1.641 -2.357 1.153", "H -0.315 -3.241 0.361", "H -0.156 -2.693 2.052", "H 2.526 -3.002 -0.531", "H 2.444 -2.059 -2.751", "H 0.780 -3.650 -2.051", "H -1.388 -0.060 4.734", "H 0.684 1.011 4.170", "H 0.523 -1.380 4.094", "H -1.837 0.748 1.953", "H -0.021 2.801 -0.398", "H -2.443 0.505 -3.900", "H -2.316 1.484 -2.699", "H -0.263 0.907 -3.219", "H 0.638 0.034 -2.281", "H 1.991 2.689 -0.907", "H 1.037 2.083 -1.993"], "the products' complex": ["C -0.102 -1.081 -2.583", "Si 0.809 0.289 -1.746", "C 2.318 0.853 -2.655", "O -0.209 1.560 -1.500", "Si -0.326 3.176 -1.233", "O -1.886 -0.431 0.809", "Si -3.036 0.440 0.010", "O 1.256 -0.278 -0.241", "P 1.562 0.424 1.164", "O 0.225 0.658 1.848", "O 2.374 -0.703 1.939", "O 2.443 1.614 0.979", "O -0.882 -2.953 0.507", "O 0.833 -2.705 2.664", "O -0.502 -0.714 4.076", "H -0.414 -0.775 -3.594", "H -0.999 -1.366 -2.013", "H 0.546 -1.968 -2.677", "H 2.048 1.234 -3.654", "H 2.836 1.655 -2.106", "H 3.023 0.015 -2.787", "H 0.862 3.873 -1.789", "H -1.548 3.674 -1.906", "H -0.417 3.451 0.219", "H -2.834 1.894 0.224", "H -4.366 0.051 0.543", "H -3.017 0.147 -1.443", "H -1.069 0.027 1.186", "H 1.816 -1.508 2.195", "H -1.294 -2.055 0.546", "H -0.376 -2.953 -0.320", "H 0.236 -2.857 1.890", "H 0.299 -2.150 3.279", "H -0.213 -0.135 3.325", "H 0.004 -0.405 4.842"]}, "run_times": ["search by a learned potential (OrbMol-v2) plus a model of solvation, 3 runs (35 atoms): 709 to 2,159 s each on 32 vCPUs (AMD EPYC, Intel Xeon).", "convergence of saddles, with the descents to their ends, by B3LYP-D4 in C-PCM water, in PySCF, 15 runs (35 atoms): 811 to 3,840 s each on 16 vCPUs (AMD EPYC, Intel Xeon).", "relaxation of the lowest candidates by B3LYP-D4 in C-PCM water, in PySCF, 5 runs (35 atoms): 777 to 1,469 s each on 16 vCPUs (AMD EPYC, Intel Xeon).", "vibrations by B3LYP-D4 in C-PCM water, in PySCF, 7 runs (35 atoms): 1,404 to 2,083 s each on 32 vCPUs (AMD EPYC, Intel Xeon).", "def2-TZVPD single points in PySCF, in four functionals in SMD water, and in ωB97M-V also in C-PCM and a vacuum, 10 runs (35 atoms): 1,178 to 1,570 s each on 8 vCPUs (AMD EPYC, Intel Xeon).", "search by a learned potential (OrbMol-v2) plus a model of solvation, 5 runs (16 to 35 atoms): 199 to 803 s each on 16 vCPUs (AMD EPYC).", "relaxed scan of a bond by B3LYP-D4 in C-PCM water, in PySCF (35 atoms): 655 s on 16 vCPUs (Intel Xeon).", "relaxation of the lowest candidates by B3LYP-D4 in C-PCM water, in PySCF, 2 runs (19 to 21 atoms): 190 to 303 s each on 8 vCPUs (Intel Xeon).", "vibrations by B3LYP-D4 in C-PCM water, in PySCF, 3 runs (16 to 21 atoms): 207 to 410 s each on 16 vCPUs (AMD EPYC, Intel Xeon).", "relaxation of the lowest candidates by B3LYP-D4 in C-PCM water, in PySCF, 3 runs (6 to 16 atoms): 17 to 199 s each on 4 vCPUs (AMD EPYC).", "search by a learned potential (OrbMol-v2) plus a model of solvation, 2 runs (6 to 8 atoms): 18 to 161 s each on 4 vCPUs (AMD EPYC).", "vibrations by B3LYP-D4 in C-PCM water, in PySCF, 2 runs (6 to 8 atoms): 21 to 79 s each on 4 vCPUs (AMD EPYC).", "def2-TZVPD single points in PySCF, in four functionals in SMD water, and in ωB97M-V also in C-PCM and a vacuum, 5 runs (6 to 21 atoms): 39 to 728 s each on 4 vCPUs (AMD EPYC, Intel Xeon)."]}